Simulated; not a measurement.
{"material": "amorphous Si₅₀B₃₄Zr₁₆ oxynitride with 5% N", "family": "silicate glasses and oxynitrides", "design": {"base": "Si", "second": "B", "second_percent": 34, "third": "Zr", "third_percent": 16, "fourth": null, "fourth_percent": 0, "nitrogen": 5}, "nominal_atomic_percent": {"B": 12.21, "N": 3.2, "O": 60.89, "Si": 17.95, "Zr": 5.74}, "method": "One cell of this glass, which learned potentials quenched from the melt and DFT then relaxed. One cell's values scatter about the glass's. Springs kept the hot anions from pairing. So fast a quench leaves more disorder than a real glass has, and the composition may really crystallise or unmix. VASP then calculated the cells in r²SCAN+rVV10 at one k-point, without spin. A cell counts as relaxed if no force is over 0.15 eV/Å. A learned potential proposes how the ions follow a strain or a field, and directions in which it slides are pinned. That can leave one cell's modulus a fifth too high. The moduli are Voigt's averages, an upper bound. Neighbours are counted within 1.32 times the cation's usual distance to its three nearest anions, and their means are over the cations. The mean bond length averages each kind of bond's median. The formation energy is from the elements' crystals and molecules, whose runs had their own cutoff and k-meshes, with no correction. The electrons' responses are plain r²SCAN's. The spectrum is of independent electrons on a finer mesh, with the empty bands raised by HSE06's shift. Tauc's line is fitted where α is 30,000 to 200,000 per cm, and no gap is given where it ends well below the cells' lowest transitions. The index is at 633 nm, from ε∞ in a finite field, with that spectrum's dispersion.", "check_against_measurements": {"summary": "Against measurements on dense films and bulk glasses of oxides and oxynitrides, this method's mean error, and its root-mean-square error in a change, were: density 1% low and 5% (45 cases); Young's modulus 18% low and 21% (29 cases); index 1% high and 3% (34 cases); dielectric constant κ 3% low and 37% (76 cases); Tauc gap 13% low and 23% (31 cases, and 1 with no value). Over amorphous materials of all sorts, they were 1% high and 2% for 50 bond lengths, and 1% high and 13% for 53 coordination numbers. No formation energy or thermal conductivity was compared.", "properties": {"density": {"bar": "met", "least_change_taken_as_resolved": "12%"}, "Young's modulus": {"bar": "missed, with an error in a change of 21% (23% among films), against a bar of 11% and 64% for predicting no change", "least_change_taken_as_resolved": "26%"}, "refractive index": {"bar": "missed, with an error in a change of 4.1% among films, against a bar of 3.5% and 19% for predicting no change", "least_change_taken_as_resolved": "7%"}, "dielectric constant κ": {"bar": "missed, with an error in a change of 37% (45% among films), against a bar of 15% and 90% for predicting no change", "least_change_taken_as_resolved": "57%"}, "Tauc gap": {"bar": "missed, with an error in a change of 23%, against a bar of 9% and 39% for predicting no change", "least_change_taken_as_resolved": "26%"}, "mean bond length": {"bar": "missed, with an error in a change of 2.7% among films, against a bar of 2% and 22% for predicting no change", "least_change_taken_as_resolved": "4%"}, "mean coordination number": {"bar": "missed, with an error in a change of 13% (15% among films), against a bar of 10% and 69% for predicting no change", "least_change_taken_as_resolved": "17%"}}}, "atoms_in_the_cell": {"B": 13, "N": 3, "O": 63, "Si": 18, "Zr": 6}, "density_g_per_cm3": 2.713, "mean_coordination": 3.838, "mean_bond_length_angstrom": 1.654, "formation_energy_ev_per_atom": -2.813, "static_dielectric_constant": 5.962, "refractive_index": 1.622, "tauc_gap_ev": 6.097, "electronic_dielectric_constant": 2.584, "hse06_gap_between_levels_at_gamma_ev": 5.03, "failures": ["It gave no elastic constants. They came out unstable, which this method's noise can cause."], "structure_from_the_learned_potential": {"cubic_cell_side_angstrom": 11.111, "positions_angstrom": {"B": [[7.991, 1.811, 10.373], [9.124, 10.967, 0.245], [2.646, 5.919, 5.779], [8.791, 8.855, 7.471], [2.458, 7.301, 8.016], [4.991, 7.614, 8.019], [9.688, 5.106, 6.884], [7.031, 7.754, 6.737], [9.405, 9.279, 4.321], [7.898, 5.264, 5.093], [0.871, 5.629, 7.473], [3.841, 4.067, 6.591], [3.811, 2.843, 10.279]], "N": [[2.081, 6.301, 7.073], [3.758, 7.779, 8.261], [8.613, 1.211, 0.485]], "O": [[10.728, 5.357, 3.442], [1.512, 10.031, 1.76], [7.095, 3.138, 1.496], [0.886, 2.991, 3.657], [7.055, 1.11, 9.617], [9.904, 0.639, 7.798], [0.761, 10.311, 9.253], [5.668, 0.554, 7.627], [7.892, 9.857, 7.479], [9.118, 4.821, 5.608], [6.418, 3.004, 4.61], [1.374, 7.737, 8.753], [8.396, 7.644, 6.938], [7.537, 6.014, 1.248], [6.492, 7.632, 3.023], [9.739, 3.484, 1.919], [7.526, 2.76, 6.99], [10.859, 5.777, 6.699], [9.868, 8.024, 4.452], [7.356, 0.597, 5.287], [4.445, 1.884, 9.553], [7.533, 5.564, 9.806], [5.45, 5.232, 2.641], [6.821, 5.183, 5.923], [9.993, 7.27, 1.705], [8.383, 3.029, 9.923], [2.466, 8.78, 10.869], [1.338, 4.295, 1.397], [8.435, 7.92, 10.784], [10.041, 9.057, 7.978], [7.871, 5.507, 3.774], [6.264, 7.461, 7.854], [4.955, 10.438, 9.842], [9.178, 4.694, 8.038], [1.698, 1.62, 1.613], [10.197, 10.397, 4.516], [1.419, 7.378, 2.011], [4.368, 3.325, 0.3], [5.866, 10.199, 1.287], [11.013, 8.414, 10.779], [3.36, 3.179, 2.92], [0.809, 0.129, 6.309], [5.504, 9.878, 3.913], [1.489, 0.342, 3.902], [0.853, 2.105, 8.108], [3.806, 8.563, 1.783], [2.011, 6.193, 4.65], [2.609, 3.308, 9.811], [10.458, 2.413, 5.853], [5.025, 3.476, 6.885], [9.962, 5.025, 10.637], [6.423, 8.083, 5.586], [9.368, 9.946, 1.132], [8.087, 9.507, 4.004], [5.881, 7.41, 10.79], [0.865, 4.711, 8.492], [8.53, 1.945, 3.344], [3.72, 0.193, 2.437], [5.993, 1.158, 2.963], [9.337, 10.674, 10.021], [3.801, 5.152, 5.778], [2.723, 3.496, 7.106], [1.285, 8.96, 4.746]], "Si": [[0.014, 1.409, 6.907], [5.453, 0.698, 9.209], [1.798, 3.378, 8.421], [6.79, 6.099, 2.674], [0.69, 10.441, 4.882], [6.667, 8.778, 4.139], [1.15, 8.845, 9.873], [6.451, 3.598, 6.179], [7.087, 1.595, 4.104], [7.332, 6.731, 10.912], [10.319, 10.454, 8.769], [9.686, 8.393, 0.6], [5.235, 10.81, 2.626], [8.499, 2.427, 1.713], [1.86, 3.092, 2.352], [8.805, 4.575, 9.617], [2.251, 8.616, 1.442], [2.101, 0.276, 2.426]], "Zr": [[0.527, 7.268, 3.871], [10.236, 3.492, 4.091], [5.141, 3.385, 2.096], [10.734, 5.301, 1.354], [7.578, 0.736, 7.235], [4.812, 9.001, 0.079]]}}, "structure_relaxed_by_dft": {"cubic_cell_side_angstrom": 11.114, "positions_angstrom": {"B": [[8.004, 1.841, 10.346], [9.073, 10.979, 0.239], [2.705, 5.994, 5.881], [8.752, 8.836, 7.488], [2.498, 7.311, 8.185], [4.956, 7.515, 8.127], [9.729, 5.181, 6.876], [6.99, 7.681, 6.715], [9.429, 9.273, 4.326], [7.946, 5.256, 5.052], [0.895, 5.725, 7.493], [3.894, 4.12, 6.604], [3.804, 2.84, 10.273]], "N": [[2.134, 6.394, 7.158], [3.783, 7.765, 8.595], [8.62, 1.24, 0.456]], "O": [[10.757, 5.367, 3.445], [1.503, 10.034, 1.845], [7.104, 3.154, 1.486], [0.873, 2.99, 3.661], [7.049, 1.144, 9.599], [9.89, 0.656, 7.808], [0.703, 10.33, 9.282], [5.674, 0.58, 7.602], [7.862, 9.852, 7.492], [9.175, 4.881, 5.595], [6.423, 2.959, 4.55], [1.356, 7.737, 8.85], [8.345, 7.615, 6.983], [7.523, 5.975, 1.195], [6.549, 7.586, 3.003], [9.74, 3.519, 1.919], [7.568, 2.749, 6.917], [10.886, 5.896, 6.716], [9.888, 8.019, 4.522], [7.37, 0.559, 5.255], [4.434, 1.879, 9.543], [7.538, 5.572, 9.758], [5.464, 5.193, 2.641], [6.855, 5.155, 5.859], [9.915, 7.277, 1.726], [8.412, 3.05, 9.88], [2.395, 8.845, 10.925], [1.335, 4.311, 1.41], [8.397, 7.926, 10.768], [10.01, 9.055, 7.982], [7.921, 5.447, 3.719], [6.174, 7.309, 7.777], [4.964, 10.433, 9.799], [9.222, 4.726, 8.015], [1.702, 1.622, 1.632], [10.23, 10.398, 4.475], [1.37, 7.387, 2.061], [4.351, 3.284, 0.317], [5.815, 10.144, 1.196], [10.963, 8.438, 10.832], [3.361, 3.18, 2.942], [0.774, 0.124, 6.333], [5.518, 9.833, 3.852], [1.55, 0.359, 3.954], [0.862, 2.143, 8.082], [3.799, 8.525, 1.758], [2.027, 6.166, 4.748], [2.619, 3.337, 9.785], [10.446, 2.424, 5.852], [5.054, 3.45, 6.827], [9.969, 5.066, 10.632], [6.431, 8.063, 5.561], [9.292, 9.958, 1.136], [8.11, 9.486, 3.989], [5.852, 7.376, 10.748], [0.873, 4.75, 8.46], [8.546, 1.921, 3.307], [3.736, 0.189, 2.422], [6.031, 1.098, 2.901], [9.276, 10.666, 10.015], [3.902, 5.282, 5.896], [2.75, 3.569, 7.092], [1.313, 8.967, 4.778]], "Si": [[11.112, 1.426, 6.913], [5.456, 0.708, 9.192], [1.809, 3.419, 8.394], [6.816, 6.05, 2.639], [0.712, 10.453, 4.895], [6.688, 8.746, 4.106], [1.086, 8.874, 9.928], [6.474, 3.572, 6.112], [7.108, 1.544, 4.055], [7.313, 6.72, 10.88], [10.269, 10.459, 8.776], [9.618, 8.403, 0.623], [5.245, 10.761, 2.558], [8.516, 2.447, 1.691], [1.859, 3.106, 2.361], [8.829, 4.599, 9.589], [2.227, 8.618, 1.494], [2.121, 0.289, 2.458]], "Zr": [[0.551, 7.246, 3.969], [10.23, 3.511, 4.086], [5.147, 3.34, 2.106], [10.737, 5.349, 1.356], [7.578, 0.73, 7.206], [4.721, 8.945, 11.085]]}}, "run_times": ["melt and quench on the learned potential PET-MAD-S 1.6 (with VASP's single points, to correct its pressure), 6 runs (98 to 103 atoms): 3,060 to 5,364 s each on 4 vCPUs (AMD EPYC, Intel Xeon).", "r²SCAN+rVV10 relaxation in VASP, 6 runs (98 to 103 atoms): 266 to 481 s each on 16 vCPUs (AMD EPYC, Intel Xeon).", "r²SCAN response to a field in VASP, 4 runs (98 to 103 atoms): 816 to 2,800 s each on 16 vCPUs (AMD EPYC, Intel Xeon).", "r²SCAN+rVV10 force constants in VASP, 4 runs (98 to 103 atoms): 631 to 832 s each on 16 vCPUs (AMD EPYC).", "r²SCAN+rVV10 elastic constants in VASP, 4 runs (98 to 103 atoms): 970 to 1,304 s each on 16 vCPUs (AMD EPYC).", "HSE06 levels in VASP, 4 runs (98 to 103 atoms): 112 to 208 s each on 16 vCPUs (AMD EPYC, Intel Xeon).", "r²SCAN optical spectrum in VASP, 4 runs (98 to 103 atoms): 534 to 1,585 s each on 16 vCPUs (AMD EPYC).", "r²SCAN response to a field in VASP (again, by damped steps, as the Born charges had missed their sum rule), 2 runs (98 to 103 atoms): 1,244 to 2,448 s each on 16 vCPUs (AMD EPYC, Intel Xeon).", "r²SCAN+rVV10 elastic constants in VASP, with no result, 2 runs: 772 to 781 s each on 16 vCPUs (AMD EPYC)."]}